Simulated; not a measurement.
{"formula": "CaCu2AlS4", "space_group": "I-42m", "property": "Bader charges", "method": {"name": "r²SCAN, with Bader's analysis of the density", "program": "our DFT code", "known_error": "In our tests on over 100 crystals, our DFT code's and VASP's mean charges of an element differed by 0.01 e in the median, and by about 0.3 e at most, in perchlorates, where our DFT code's match a calculation with all the electrons."}, "notes": ["A Bader charge is not an oxidation state: in a salt it's usually smaller, and in an alloy it also counts how the atoms share the space.", "Our own script averages the atoms' charges, and gives any maximum of the density on a bond between two like atoms of a non-metal or metalloid to those atoms.", "Electrons between the atoms, as in an electride, count as an atom's unless the density has a maximum there."], "caution": "The crystal's structure or ground state is in some doubt; see the notes after the results.", "values": {"mean_charges_e": {"Ca": 1.56, "Cu": 0.61, "Al": 2.35, "S": -1.28}, "mean_basin_volumes_Å3": {"Ca": 13.6, "Cu": 13.9, "Al": 4.9, "S": 26.0}}, "structure": {"cell": {"a": 6.311, "c": 7.541}, "sites": [["Ca", "2a", 0, 0, 0], ["Cu", "4d", 0, 0.5, 0.25], ["Al", "2b", 0, 0, 0.5], ["S", "8i", 0.2066, 0.2066, 0.3305]], "relaxed_in": "r²SCAN", "starting_structure": "a calculated one from the Alexandria database"}, "ground_state": {"method": "r²SCAN", "program": "our DFT code", "energy_above_hull_meV_per_atom": 89, "magnetic_order": "antiferromagnetic", "kind_of_order_is_decided_in_this_method": false}, "notes_on_the_results": {"notes": ["The remaining notes are on the crystal's structure and ground state.", "The magnetic order is undecided, since the lowest states are too close to rank with confidence. Only some starts reach its moments, and DFT often gives such a metal moments that the real one lacks, so this one's may not be real."]}, "run_times": {"this_property": ["Our DFT code, r²SCAN single point with Bader charges (16 atoms, 288 k-points, spin-polarised): 23 s on 16 vCPUs (AMD EPYC)."]}}